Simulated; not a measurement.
{"formula": "K2SrNpSe4", "space_group": "P2/m", "property": "relaxed structure and formation energy", "method": {"name": "r²SCAN+rVV10", "program": "dft", "known_error": "On compounds of Pa to Cm in our tests, with or without rVV10, it missed over 50 measured formation enthalpies by 0.07 to 0.08 eV per atom and 147 volumes by 2.2% on average."}, "notes": ["A learned potential took the relaxation's first steps, and DFT finished it. No distortion of lower symmetry was looked for, except any that an order of spins or orbitals brings, so the crystal may be unstable against one.", "The values with spin–orbit coupling rest on a further run, with no atom moved and the spins started along c. All the others leave it out. With Pa to Cm we haven't tested the coupling's effect on the formation energy against measurement, and it can differ much between functionals and between programs.", "The hull is built from a list of measured and predicted phases of these elements, in the same method. Most of those were relaxed by a learned potential and then loosely by DFT, which in a few left the potential's cell as it was.", "In our tests the cohesive energies of Th to Cm missed by up to 1 eV per atom.", "A label such as K1 counts that element's sites, in the structure's order.", "The formation energy is relative to bcc K, fcc Sr (ferromagnetic in r²SCAN+rVV10, unlike the real metal; the moments lower that metal by about 8 meV per Sr atom), α-Np and trigonal Se.", "Our list of phases has no other structure of this formula, so none was compared.", "A partly filled 5f shell has several states in r²SCAN, and a calculation can end in one that is up to 0.1 eV per atom above the lowest, with another gap and another ranking of the magnetic orders.", "The moments on neptunium are the spins alone, without the orbital moment, which opposes the spin and is usually as large or larger. The real moments on neptunium, and their order, may be quite different, or they may vanish.", "Neptunium has no stable isotope, so this crystal is radioactive.", "With spin–orbit coupling a gap in r²SCAN+rVV10 is usually too narrow, so it needn't be nearer the real one than the gap without.", "r²SCAN+rVV10 can choose the wrong magnetic order, or give one to a crystal that really has none."], "values": {"formation_energy_eV_per_atom": -1.814, "energy_above_hull_meV_per_atom": 9, "cohesive_energy_eV_per_atom": 4.25, "band_gap_eV": 1.27, "gap_is_direct": false, "least_direct_gap_eV": 1.37, "density_g_per_cm3": 4.86, "volume_Å3_per_atom": 30.72, "magnetic_order": "antiferromagnetic", "kind_of_order_is_decided_in_this_method": true, "net_moment_μB_per_formula_unit": 0.0, "formation_energy_with_spin_orbit_eV_per_atom": -1.809, "band_gap_with_spin_orbit_eV": 1.16, "dimensions_of_bonding": 3, "is_polar": false, "nearest_neighbours_Å": {"Np–Se": 2.8, "Sr–Se": 3.07, "K–Se": 3.22}, "neighbours": {"K1": "6 Se (4 at 3.39 and 2 at 3.46 Å) [KSe₆ octahedron, angles 79 to 101°]", "K2": "6 Se (2 at 3.22 and 4 at 3.24 Å) [KSe₆ octahedron, angles 78 to 102°]", "Sr": "6 Se at 3.07 Å [SrSe₆ octahedron, angles 82 to 98°]", "Np": "6 Se (2 at 2.80 and 4 at 2.91 Å) [NpSe₆ octahedron, angles 84 to 96°]", "Se1": "1 Np at 2.80 Å, 2 Sr at 3.07 Å and 3 K (2 at 3.24 and 1 at 3.46 Å)", "Se2": "2 Np at 2.91 Å, 1 Sr at 3.07 Å and 3 K (1 at 3.22 and 2 at 3.39 Å)"}, "lowest_mixture_of_other_formulas": [{"formula": "K2NpSe3", "space_group": "C2/m", "share_of_atoms": 0.75, "formation_energy_eV_per_atom": -1.635, "structure_is_from": "Alexandria"}, {"formula": "SrSe", "space_group": "Fm-3m", "share_of_atoms": 0.25, "formation_energy_eV_per_atom": -2.388, "structure_is_from": "the Materials Project"}], "energy_above_that_mixture_meV_per_atom": 9}, "structure": {"cell": {"a": 7.542, "b": 4.331, "c": 7.915, "beta": 108.1}, "sites": [["K", "1a", 0, 0, 0], ["K", "1e", 0.5, 0.5, 0], ["Sr", "1f", 0, 0.5, 0.5], ["Np", "1g", 0.5, 0, 0.5], ["Se", "2m", 0.2643, 0, 0.7128], ["Se", "2n", 0.282, 0.5, 0.2909]], "relaxed_in": "r²SCAN+rVV10", "before_relaxation": {"source": "a calculated one from the Alexandria database", "space_group": "P2/m", "cell": {"a": 7.613, "b": 4.37, "c": 8.037, "beta": 108.07}, "sites": [["K", "1a", 0, 0, 0], ["K", "1e", 0.5, 0.5, 0], ["Sr", "1f", 0, 0.5, 0.5], ["Np", "1g", 0.5, 0, 0.5], ["Se", "2m", 0.2643, 0, 0.71], ["Se", "2n", 0.2859, 0.5, 0.296]]}}, "notes_on_the_results": {"notes": ["Through its 6 Se, Sr shares edges with 2 Sr and 4 Np. Through its 6 Se, Np shares edges with 4 Sr and 2 Np. That count leaves out K.", "Its gap is called direct or indirect in the zone of the magnetic cell, which is twice as large as the crystal's primitive cell and folds its bands. r²SCAN puts the filled 5f levels of neptunium too high and the empty ones too low, so the real gap may be much wider than r²SCAN's."]}, "run_times": {"relaxation_and_ground_state": ["The learned potential PET-OMat, first guess at the structure, which DFT may not use (8 atoms): 15 s on 4 vCPUs (AMD EPYC).", "r²SCAN+rVV10 single point, 6 runs (8 atoms, spin-polarised): from 72 s (54 k-points, light settings) to 1.8 min (36 k-points) on 4 vCPUs (Intel Xeon), summing to 8.8 min.", "r²SCAN+rVV10 single point, 10 runs (spin-polarised): from 17 s (16 atoms, 24 k-points, light settings) to 55 s (16 atoms, 30 k-points, light settings) on 16 vCPUs, summing to 6.0 min.", "r²SCAN+rVV10 relaxation, 2 runs (spin-polarised): 52 s (16 atoms, 3×3×3 k-mesh, 5 steps) and 2.0 min (8 atoms, 80 k-points, 6 steps) on 16 vCPUs.", "r²SCAN+rVV10 single point with band energies, 5 runs (16 atoms, spin-polarised): from 65 s (72 k-points, bands at 71 k-points) to 2.0 min (72 k-points, bands at 52 k-points) on 16 vCPUs, summing to 6.8 min.", "r²SCAN+rVV10+SOC single point with band energies, 2 runs (16 atoms, 16 k-points): 2.0 min (bands at 12 k-points) and 32 min (with a search for the band edges over many further k-points) on 16 vCPUs.", "Together these used 14 vCPU-hours."]}}